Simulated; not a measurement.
{"formula": "C2H5CuO4P", "space_group": "P2_1/c", "property": "magnetic ground state among collinear orders", "method": {"name": "r²SCAN+rVV10", "program": "dft", "known_error": "On insulators without a U in our tests, it told rightly whether a magnet has a net moment or is an antiferromagnet in 124 of 135, missed measured ordered moments by 0.4 μB on average, and gave an order to 9 of 22 that really have none. Its competing phases and elements may have used one too. Put on one zero, their energies agreed within 0.13 meV per atom in nine of ten, but about one magnetic run in fifty ended in another state."}, "notes": ["The moments are spins alone, and a site's is that within a sphere whose radius is about 0.4 of its atom's shortest bond.", "A label such as O1 counts that element's sites, in the structure's order.", "r²SCAN binds monovalent Cu in oxides too weakly against divalent Cu and the metal, by about 0.1 eV for each Cu atom in our test against measurement. So it makes Cu₂O unstable against CuO and Cu, though the real one is stable.", "Without a U, the gap in r²SCAN+rVV10 of a compound with moments on an open d shell can be several times too narrow."], "caution": "Some of these results are doubtful; see the notes after them.", "values": {"magnetic_order": "antiferromagnetic", "kind_of_order_is_decided_in_this_method": false, "net_moment_μB_per_formula_unit": 0.0, "site_moments_μB": {"Cu": [0.71, -0.71], "O1": [0.05, -0.05], "O2": [0.06, -0.06], "O3": [0.04, -0.04], "O4": [0.04, -0.04]}, "list_of_orders": [{"order": "spins opposed in all of the Cu–Cu pairs at 3.09 Å, half at 3.71 Å and none at 9.38 Å", "energy_meV_per_magnetic_atom": -0.5}, {"order": "spins opposed in all of the Cu–Cu pairs at 3.09 Å, half at 3.71 Å and all at 9.38 Å", "energy_meV_per_magnetic_atom": -0.5}, {"order": "the ground state's order (spins opposed in none of the Cu–Cu pairs at 3.09 Å, all at 3.71 Å and none at 9.38 Å)", "energy_meV_per_magnetic_atom": -0.4}, {"order": "spins opposed in none of the Cu–Cu pairs at 3.09 Å, all at 3.71 Å and all at 9.38 Å", "energy_meV_per_magnetic_atom": -0.3}, {"order": "parallel spins", "energy_meV_per_magnetic_atom": 0}]}, "structure": {"cell": {"a": 9.681, "b": 7.545, "c": 7.178, "beta": 95.34}, "sites": [["Cu", "4e", 0.0453, 0.1882, 0.0658], ["H", "4e", 0.1902, 0.562, 0.6501], ["H", "4e", 0.2015, 0.072, 0.3183], ["H", "4e", 0.3537, 0.677, 0.3721], ["H", "4e", 0.4155, 0.1453, 0.6305], ["H", "4e", 0.4588, 0.521, 0.7066], ["C", "4e", 0.3343, 0.5703, 0.271], ["C", "4e", 0.4359, 0.0376, 0.7296], ["P", "4e", 0.1603, 0.5491, 0.1686], ["O", "4e", 0.0651, 0.5064, 0.3223], ["O", "4e", 0.1252, 0.7268, 0.0713], ["O", "4e", 0.1551, 0.1043, 0.5272], ["O", "4e", 0.2118, 0.0626, 0.1819]], "relaxed_in": "r²SCAN+rVV10", "starting_structure": "a measured one from the Crystallography Open Database"}, "ground_state": {"method": "r²SCAN+rVV10", "program": "dft", "energy_above_hull_meV_per_atom": 179}, "notes_on_the_results": {"notes": ["By their coarse meshes of k-points, the list's energies can be several meV off.", "The lowest orders that were compared lie within 1 meV per magnetic atom of each other, so in this method the crystal would order only below about 10 K, if at all, unless other pairs of spins couple more strongly.", "The magnetic order is undecided, since the lowest states are too close to rank with confidence. One of them has a net moment of 0.5 μB per formula unit, and the values are for another. Spins are parallel out to 3.09 Å, and opposed in all of the Cu–Cu pairs at 3.71 Å and in all at 4.74 Å. The spins form alternating (1 0 −1) layers, 3.0 Å apart.", "This is the lowest state found from 16 collinear starts. The list's distances and energies, per Cu, are from rougher runs with fewer k-points, on the structure relaxed from parallel spins. With the full k-points, and relaxed only where that promised a gain, this state lies 0.4 meV per Cu below parallel spins. Relaxing this order promised next to no gain, so its structure is the one to which the parallel start relaxed. The order that is lowest in the list has no final run to set against this one, so the pattern of the opposed spins is in doubt. The gap depends on the order: in r²SCAN+rVV10 and on the same k-points, another state, with a net moment of 0.5 μB per formula unit, has a gap that is 0.05 eV narrower. In the rougher runs, an opposed order at −0.2 meV per Cu has a gap in r²SCAN+rVV10 that is 0.11 eV wider than parallel spins'. The list leaves out further states, from −0.3 up."]}}